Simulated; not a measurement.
{"formula": "La2Ni3AuSb4", "space_group": "P-4m2", "property": "orbital make-up of the electronic states", "method": {"name": "r²SCAN, with Löwdin's projections of the states", "program": "our DFT code", "known_error": "In our tests on 61 crystals, our DFT code and VASP agreed within 0.05 eV on a centre and 1 point on a share nine times in ten, but another choice of orbitals often changes a share by 10 to 60% of itself, and typically moves a centre by 0.1 eV, or by 0.3 for an early metal's d and 0.7 for a metal's p."}, "notes": ["Our DFT code projects the states on free atoms' orbitals, made orthogonal by Löwdin's method, and our own script averages over energy, so counts and shares are approximate.", "A shell's centre is the mean energy of the middle 80% of its filled states, over all its element's atoms, and its marks are the means around their 10% and 90% points. Its count includes its share of the bonds, so a formally empty shell has one too.", "Energies are from the Fermi level, and states are counted down to −12 eV, or −17 for La 5d, Sb 5s and Sb 5p. A shell may have gaps between its marks, so its centre is a mean and needn't be a level. Weight in a distant band can pull a mark far out, and the centre too.", "Densities of states are of both spins, and are converged to about 5%, except beside narrow peaks and in dips. Those at the Fermi level are averaged over about 0.1 eV, so beside a steep edge they take in its tail.", "The rest of the states lies in shells that aren't named, such as most elements' outer s, or in no orbital, as between the atoms. Most metals' empty p shells aren't projected on, so their neighbours' counts and shares take in part of that weight.", "The d shell of La is wide enough to take in part of the neighbours' states, so its weight in the filled states and at the Fermi level can be too high.", "The f shell of La is empty in the free atom, so its count is mixed in from other states, and its weight in the filled states and at the Fermi level depends much on the projection.", "These states are calculated without spin–orbit coupling, which would split Au 5d and Sb 5p."], "values": {"filled_shells": {"La 5d": {"electrons_per_atom": 2.3, "centre_eV": -2.91, "lower_mark_eV": null, "upper_mark_eV": -0.6}, "La 4f": {"electrons_per_atom": 0.2, "centre_eV": -1.74, "lower_mark_eV": -5.2, "upper_mark_eV": -0.2}, "Ni 3d": {"electrons_per_atom": 9.0, "centre_eV": -1.92, "lower_mark_eV": -3.4, "upper_mark_eV": -0.8}, "Au 5d": {"electrons_per_atom": 9.6, "centre_eV": -5.59, "lower_mark_eV": -6.4, "upper_mark_eV": -3.5}, "Sb 5s": {"electrons_per_atom": 1.6, "centre_eV": -10.13, "lower_mark_eV": -11.6, "upper_mark_eV": -4.9}, "Sb 5p": {"electrons_per_atom": 3.6, "centre_eV": -3.84, "lower_mark_eV": -6.4, "upper_mark_eV": -1.2}}, "states_at_the_fermi_level_per_eV_per_atom": 0.35, "mean_states_per_eV_per_atom_in_ranges_from_the_fermi_level": {"−1.5 to 0 eV": 0.88, "−0.3 to 0 eV": 0.41, "0 to 0.3 eV": 0.38, "0 to 1.5 eV": 0.46}, "shares_at_the_fermi_level_percent": {"Ni 3d": 39, "Sb 5p": 28, "La 5d": 16, "La 4f": 6, "Sb 5s": 3, "Au 5d": 2, "the rest": 6}, "states_at_the_fermi_level_per_eV_per_atom_of_its_element": {"La 5d": 0.27, "La 4f": 0.1, "Ni 3d": 0.45, "Au 5d": 0.075, "Sb 5s": 0.027, "Sb 5p": 0.24}}, "structure": {"cell": {"a": 4.591, "c": 10.117}, "sites": [["La", "2g", 0, 0.5, 0.2475], ["Ni", "1a", 0, 0, 0], ["Ni", "2g", 0, 0.5, 0.6125], ["Au", "1b", 0.5, 0.5, 0], ["Sb", "1c", 0.5, 0.5, 0.5], ["Sb", "1d", 0, 0, 0.5], ["Sb", "2g", 0, 0.5, 0.8599]], "relaxed_in": "r²SCAN", "starting_structure": "a calculated one from the Alexandria database"}, "ground_state": {"method": "r²SCAN", "program": "our DFT code", "energy_above_hull_meV_per_atom": 57, "magnetic_order": "none"}, "notes_on_the_results": {"notes": ["Part of La 5d lies far down, among the s bands, which pull its lower mark down to −8.5 eV, so that isn't given as a value.", "Within 1.5 eV of the Fermi level the density of states, per eV and atom and averaged over about 0.1 eV, is highest (1.58) at −1.45 eV. Within 1.5 eV of the Fermi level it is lowest (0.32) at +0.55 eV."]}, "run_times": {"this_property": ["Our DFT code, r²SCAN single point with density of states (10 atoms, 256 k-points, 1,372-point k-mesh for the density of states): 42 s on 16 vCPUs (AMD EPYC)."]}}